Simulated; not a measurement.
{"formula": "LaY4Cu5", "space_group": "P4/mmm", "property": "optical response and colour of a metal", "method": {"name": "r²SCAN", "program": "dft", "known_error": "In our tests on 21 metals, its reflectance near 633 nm missed the measured one by 4 percentage points in the median, but by 19 to 28 in copper, TiN and AuAl₂, and in an earlier test by 38 in VN."}, "notes": ["The spectrum is that of independent particles, without local fields or spin–orbit coupling. The free electrons' damping isn't calculated, but taken as 0.1 eV. The transitions between bands are smeared by 0.1 eV, and their lifetimes, which would smooth peaks and dips, are left out.", "A reflectance is a flat surface's at normal incidence, and the colour is that of its mirror reflection in daylight. They and ε are means over polarisations. The film is free-standing and has that mean ε, and the sunlight is AM1.5G. The sphere is far smaller than the wavelength, and a value for a range is a mean over photon energy. The dip is the lowest clear local minimum from 390 to 750 nm, and its place is only rough.", "r²SCAN puts the filled d bands of Cu too high, so any transitions from them begin too low, in a true metal by some tenths of an eV. r²SCAN misplaces the f levels of La, so the transitions from or to them are unreliable.", "The lowest plasmon is taken as the first energy at which ε₁ rises through zero with an ε₂ under 2, or under 5 if that zero is sharp. The strongest peak of energy loss can lie far higher. Over 8 eV ε₁ often grazes zero, so the plasmon can be many eV wide, and another zero could have counted. Its energy hasn't been tested against measurement."], "structure": {"cell": {"a": 3.489, "c": 17.577}, "sites": [["La", "1a", 0, 0, 0], ["Y", "2g", 0, 0, 0.2062], ["Y", "2g", 0, 0, 0.4021], ["Cu", "1d", 0.5, 0.5, 0.5], ["Cu", "2h", 0.5, 0.5, 0.1144], ["Cu", "2h", 0.5, 0.5, 0.3035]], "relaxed_in": "r²SCAN", "starting_structure": "a calculated one from the Alexandria database"}, "values": {"unscreened_plasma_energy_of_free_electrons_eV": 4.82, "least_unscreened_plasma_energy_over_polarisations_eV": 3.92, "polarisation_of_plasmon_and_onset": "across c", "lowest_plasmon_eV": 10.28, "interband_onset_eV": null, "reflectance_percent": {"450 nm": 41, "550 nm": 39, "633 nm": 50, "650 nm": 53}, "permittivity_at_633_nm": {"ε1": -3.4, "ε2": 7.4}, "dip_in_reflectance": {"wavelength_nm": 480, "reflectance_percent": 38}, "interband_ε2": {"0.5 eV": 53, "0.75 eV": 44, "1 eV": 33, "1.25 eV": 17, "1.5 eV": 8.5, "2 eV": 7.1, "3 eV": 8.0, "5 eV": 8.4}, "plasmonic_quality_−ε1/ε2_at_633_nm": 0.46, "colour_CIELAB": {"L*": 70, "a*": 7, "b*": 1, "C*": 7}, "sunlight_absorbed_by_an_opaque_piece_percent": 39, "daylight_through_a_10_nm_film_percent": 46, "width_of_hyperbolic_range_eV": 0.0, "absorption_of_a_small_sphere_in_water_um2_per_um3": {"400 to 700 nm": 27, "700 to 1350 nm": 6.8}, "mean_interband_ε2_from_800_to_2500_nm": 30}, "ground_state": {"method": "r²SCAN", "program": "dft", "energy_above_hull_meV_per_atom": 30, "magnetic_order": "none"}, "notes_on_the_results": {"notes": ["The free electrons' plasma energy is 4.82 eV (5.2 across c and 3.9 along c). The plasmon is given for light polarised across c, where the crystal conducts best. That polarisation's ε₁ first rises through zero at 2.22 eV, but with an ε₂ of 8.0 that is too damped to count as a plasmon. The lowest zero that is sharp, or has little loss, is the plasmon at 10.28 eV.", "Up to 8 eV, the mean ε₂ of the transitions between bands has local peaks of 10 at 2.8 eV and 9.9 at 4.2 eV. For light polarised across c, the ε₂ of the transitions between bands is already over 1 at 0.3 eV, the lowest energy that is looked at, so no onset is given. A clear window, in which it stays under 1 just above the plasmon, is looked for only where the plasmon lies under 5 eV.", "Between 0.5 and 5 eV, a small sphere of it in water absorbs with its most prominent peak at 2.01 eV, where its cross-section for each volume is 29 μm² per μm³ and ε is −2.7 + 7.1i. By 5 eV that cross-section has risen further, to 62. The sphere's plasmon needs ε₁ near −3.5 and a small ε₂.", "From 2.22 eV to 2.47 eV, ε₁ is negative for one polarisation and positive for another, and that is the widest of several such stretches. But to count as hyperbolic it has to be larger in size than ε₂ in both, and no such range is 0.05 eV wide. Within that stretch it comes nearest at 2.30 eV, where ε is 0.30 + 8.6i across c and −0.31 + 8.6i along c."]}, "run_times": {"this_property": ["r²SCAN single point with independent-particle optics (10 atoms, 324 k-points, 162-point k-mesh for the optics, 172 bands, k·p interpolation between the k-points): 2.0 min on 4 vCPUs (AMD EPYC)."]}}